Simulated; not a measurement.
{"formula": "LiTlO", "space_group": "Pmmn", "property": "effective masses", "method": {"name": "r²SCAN+rVV10 without spin–orbit coupling or phonons, as the bare bands' conductivity masses, averaged over each edge's carriers at 300 K", "program": "The DFT code and BoltzTraP2 26.3.1", "known_error": "In our tests against HSE06 with spin–orbit coupling, r²SCAN's mean masses were 8% off for the electrons of 12 semiconductors and 13% off for the holes of nine, which were mostly too light."}, "notes": ["The layers lie in the ab plane.", "A carrier's mass is the harmonic mean over directions.", "The distance to the next band is the least at one k-point, among the states within 0.1 eV of the edge.", "Spin–orbit coupling on its heavy atoms can change the masses markedly.", "Coordinates of k are in the reciprocal axes of the conventional cell."], "caution": "Some of these results are doubtful; see the notes after them.", "values": {"electron_mass_mₑ": 0.45, "electron_masses_by_direction_mₑ": {"along b": 0.21, "along c": 0.99, "along a": 1.2}, "electron_mass_within_layers_mₑ": 0.36, "electron_density_of_states_mass_mₑ": 0.94, "effective_density_of_conduction_states_at_300_K_per_cm3": 2.3e+19, "conduction_bottom_at": "near k = (0, 0.43, 0)", "distance_to_the_next_conduction_band_eV": 0.45, "hole_mass_mₑ": 0.96, "hole_masses_by_direction_mₑ": {"along c": 0.44, "along a": 2.0, "along b": 2.9}, "hole_mass_within_layers_mₑ": 2.4, "hole_density_of_states_mass_mₑ": 3.7, "effective_density_of_valence_states_at_300_K_per_cm3": 1.8e+20, "valence_top_at": "Γ", "distance_to_the_next_valence_band_eV": 0.0}, "structure": {"origin_choice": 2, "cell": {"a": 3.31, "b": 3.521, "c": 8.375}, "sites": [["Li", "2a", 0.25, 0.25, 0.0258], ["Tl", "2a", 0.25, 0.25, 0.6812], ["O", "2b", 0.25, 0.75, 0.1155]], "relaxed_in": "r²SCAN+rVV10", "starting_structure": "a calculated one from the Open Quantum Materials Database"}, "ground_state": {"method": "r²SCAN+rVV10", "program": "dft", "energy_above_hull_meV_per_atom": 20, "magnetic_order": "none"}, "notes_on_the_results": {"notes": ["HSE06 puts the valence top at zone-boundary point k = (0.5, 0.5, 0.5), so the holes' masses may differ from these.", "The remaining notes are on the crystal's structure and ground state.", "At its size, the gap in r²SCAN+rVV10 is typically 20 to 40% too narrow, by our tests, and can be under half the real one."]}, "run_times": {"this_property": ["r²SCAN+rVV10 single point with band energies, 3 runs (6 atoms, 100 k-points): from 6 s (bands at 2 k-points) to 10 s (bands at 246 k-points) on 4 vCPUs (Intel Xeon), summing to 26 s.", "r²SCAN+rVV10 single point with band energies, 3 runs (6 atoms, 100 k-points): from 5 s (bands at 284 k-points) to 9 s (bands at 320 k-points) on 16 vCPUs (Intel Xeon), summing to 20 s.", "BoltzTraP2, band interpolation and Boltzmann transport (6 atoms, 4 bands, 600 irreducible k-points): 9 s on 4 vCPUs (AMD EPYC).", "Together these used 7.7 vCPU-minutes."]}}